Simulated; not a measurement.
{"formula": "SrCo2O4", "space_group": "P2_1/m", "property": "lattice thermal conductivity", "of": {"temperature_K": 600}, "method": {"name": "the phonons' Boltzmann equation with three-phonon, four-phonon and isotope scattering, and wave-like tunnelling between branches, on forces from r²SCAN+U", "program": "The DFT code, phono3py 4.13 and FourPhonon 1.3, with our own scripts for the force constants", "known_error": "In our test of r²SCAN near 300 K on 44 crystals that are bonded in three dimensions, it lay typically 13% above single crystals' measured values and 50% above polycrystals', and one in ten was off by a factor of 2."}, "notes": ["The conductivity is a mean over directions, for the perfect lattice as it is at 0 K, whether or not that survives to this temperature.", "The force constants were fitted to the forces in 100 randomly displaced supercells, with Born charges found by perturbation theory with r²SCAN+U.", "The strongest bonds set the cubic forces' share, which says little of a loosely held atom.", "The carriers' medians are weighted by the heat that each mode carries, and that of the free path needn't be the product of the other two. These medians follow whichever modes still carry the heat, so more scattering can raise them.", "The carriers' speed along a direction is only its part that way, and the figures that name no direction are of the mean.", "Branches are counted from the lowest at each wavevector.", "The phonons' mesh has 539 wavevectors, and a listed mode's share of the heat is that of all its equivalent wavevectors together. The modes nearest Γ also stand for the longer waves that the mesh misses, so their shares, and those of the lowest frequencies, depend on the mesh.", "Tunnelling between branches is in the conductivity, and is left out of the shares of the heat and of the medians.", "The crystal is taken as perfectly ordered, and any mixing of its elements on one kind of site, as in a solid solution, would usually lower the conductivity, and greatly if their masses differ widely.", "An element's sites are numbered in the order in which the structure lists them.", "Wavevectors q are in the reciprocal axes of the conventional cell.", "The remaining notes are on the crystal's structure and ground state.", "In a compound of low-spin Fe, Co or Ni without moments, the gap in r²SCAN+U can be too wide as well as too narrow."], "caution": "The crystal's structure or ground state is in some doubt; see the notes after the results.", "structure": {"cell": {"a": 5.664, "b": 3.842, "c": 7.246, "beta": 101.3}, "sites": [["Sr", "2e", 0.2308, 0.25, 0.4257], ["Co", "2e", 0.3475, 0.25, 0.8832], ["Co", "2e", 0.8459, 0.25, 0.8917], ["O", "2e", 0.0442, 0.25, 0.7054], ["O", "2e", 0.1443, 0.25, 0.0677], ["O", "2e", 0.5578, 0.25, 0.7057], ["O", "2e", 0.64, 0.25, 0.0697]], "relaxed_in": "r²SCAN+U (U = 2.3 eV on Co)", "starting_structure": "a calculated one, made by putting other elements into a structure from the Materials Project or the Crystallography Open Database and relaxing it with the learned potential PET-OMat"}, "values": {"conductivity_W_per_m_K": 10, "conductivity_by_axis_W_per_m_K": {"a": 16, "b": 11, "c": 5.2}, "principal_conductivities_W_per_m_K": [4.8, 11, 16], "isotopically_pure_conductivity_W_per_m_K": 10, "conductivity_in_100_nm_grains_W_per_m_K": 7.6, "conductivity_by_axis_within_one_100_nm_grain_W_per_m_K": {"a": 12, "b": 7.7, "c": 3.4}, "frequency_below_which_heat_is_carried_in_100_nm_grains_cm-1": {"50%": 143, "90%": 354}, "percent_of_heat_by_the_lowest_three_branches_in_100_nm_grains": 48, "lattice_thermal_diffusivity_mm2_per_s": 3.0, "isochoric_heat_capacity_MJ_per_m3_K": 3.43, "heat_carriers": {"median_free_path_nm": 19, "median_speed_km_per_s": 3.6, "median_lifetime_ps": 5.2, "percent_of_heat_capacity_that_carries_half_the_heat": 1.7}, "heat_carriers_along_the_best_direction": {"median_speed_km_per_s": 3.2, "median_lifetime_ps": 3.4, "percent_of_heat_capacity_that_carries_half_the_heat": 2.3}, "heat_carriers_along_the_worst_direction": {"median_speed_km_per_s": 2.5, "median_lifetime_ps": 11, "percent_of_heat_capacity_that_carries_half_the_heat": 0.24}, "frequency_below_which_heat_is_carried_cm-1": {"50%": 105, "90%": 318}, "percent_of_heat_by_frequency_cm-1": {"0 to 50": 18, "50 to 100": 31, "100 to 150": 14, "150 to 200": 8, "200 to 250": 8, "250 to 300": 8, "300 to 350": 4, "350 to 400": 5, "over 400": 4}, "percent_of_heat_by_branch": {"1": 23, "2": 19, "3": 18, "4": 3, "5": 3, "6": 2, "7 to 42": 32}, "modes_that_carry_the_most_heat": [{"branch": 2, "at": "q = (1/7, 0, 0)", "equivalent_wavevectors": 2, "frequency_cm-1": 35, "speed_km_per_s": 4.0, "lifetime_ps": 70, "percent_of_heat": 2.4}, {"branch": 2, "at": "q = (0, 1/11, 0)", "equivalent_wavevectors": 2, "frequency_cm-1": 33, "speed_km_per_s": 4.1, "lifetime_ps": 73, "percent_of_heat": 2.3}, {"branch": 3, "at": "q = (1/7, 1/11, 0)", "equivalent_wavevectors": 4, "frequency_cm-1": 84, "speed_km_per_s": 6.7, "lifetime_ps": 14, "percent_of_heat": 2.0}, {"branch": 1, "at": "q = (0, 1/11, 0)", "equivalent_wavevectors": 2, "frequency_cm-1": 25, "speed_km_per_s": 3.4, "lifetime_ps": 89, "percent_of_heat": 1.9}, {"branch": 1, "at": "q = (0, 0, 1/7)", "equivalent_wavevectors": 2, "frequency_cm-1": 17, "speed_km_per_s": 2.5, "lifetime_ps": 180, "percent_of_heat": 1.8}, {"branch": 3, "at": "q = (0, 1/11, 1/7)", "equivalent_wavevectors": 4, "frequency_cm-1": 69, "speed_km_per_s": 6.6, "lifetime_ps": 13, "percent_of_heat": 1.8}, {"branch": 3, "at": "q = (0, 0, 1/7)", "equivalent_wavevectors": 2, "frequency_cm-1": 47, "speed_km_per_s": 6.9, "lifetime_ps": 24, "percent_of_heat": 1.7}, {"branch": 3, "at": "q = (1/7, 0, 0)", "equivalent_wavevectors": 2, "frequency_cm-1": 66, "speed_km_per_s": 7.2, "lifetime_ps": 16, "percent_of_heat": 1.7}], "heat_capacity_weighted_anharmonic_linewidth_percent_of_frequency": 1.5, "cubic_forces_at_classical_thermal_displacements_percent_of_harmonic": 18, "four_phonon_percent_of_heat_carrying_phonons_scattering": 6, "tunnelling_percent_of_conductivity": 4}, "ground_state": {"method": "r²SCAN+U", "program": "dft", "energy_above_hull_meV_per_atom": 53, "magnetic_order": "none"}, "notes_on_the_results": {"notes": ["The direction of the lowest principal value lies along the normal to a and b.", "The conductivity would be 6% higher without four-phonon scattering, and 1% lower in the relaxation-time approximation.", "Our own correction for the longest sound waves, which phono3py's mesh samples poorly, gives 11% of the conductivity.", "The grains' walls are taken to scatter every phonon. The conductivity in grains includes 0.44 W/(m K) of tunnelling, which was calculated again with the walls' scattering added to the modes' widths. The values by axis within one grain include tunnelling.", "Tunnelling isn't calculated again for the mean values without four-phonon scattering and with one isotope of each element, but is held at 0.43 W/(m K).", "By the fitted force constants, the lowest optical mode at Γ is 127 cm⁻¹, moving the atoms mostly along a, with 66% of its kinetic energy on Sr and 25% on Co (14% on Co2 and 11% on Co1); and the lowest mode of the waves that double the cell, at q = (0, 0, 1/2), is 46 cm⁻¹, moving the atoms mostly along b, with 53% of its kinetic energy on Co (28% on Co1 and 26% on Co2), 27% on O and 19% on Sr. A mode can be low because its atoms are heavy, so these shares needn't show which atom is held most loosely.", "A separate calculation of its harmonic spectrum, by frozen waves, found no imaginary mode at its own wavevectors.", "The remaining notes are on the crystal's structure and ground state.", "The crystal lies 53 meV per atom above another structure of this formula, one built by analogy with a form of CaCo₂O₄, in space group Pmmn."]}, "run_times": {"this_property": ["Drawing of randomly displaced supercells: 2 s on 4 vCPUs (AMD EPYC).", "r²SCAN+U single point, 94 runs: from 8 s (56 atoms, 12 k-points) to 53 s (70 atoms, 32 k-points) on 16 vCPUs, summing to 26 min.", "r²SCAN+U single point, 10 runs (42 atoms, 12 k-points): 22 to 34 s each on 4 vCPUs (AMD EPYC), summing to 4.4 min.", "r²SCAN+U DFPT permittivity and Born charges with their ground state (14 atoms, 144 k-points, further k-points of its own for the field's response): 4.5 min on 16 vCPUs (AMD EPYC).", "phono3py and FourPhonon, phonon Boltzmann transport with three-phonon scattering and randomly sampled four-phonon processes, after a fit of force constants to given forces (14 atoms, 539 three-phonon q-points): 3.8 min on 16 vCPUs (AMD EPYC).", "Together these used 9.3 vCPU-hours."]}}